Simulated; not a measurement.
{"formula": "BaSnV2O8", "space_group": "P-3", "property": "orbital make-up of the electronic states", "method": {"name": "r²SCAN, with Löwdin's projections of the states", "program": "our DFT code", "known_error": "In our tests on 61 crystals, our DFT code and VASP agreed within 0.05 eV on a centre and 1 point on a share nine times in ten, but another choice of orbitals often changes a share by 10 to 60% of itself, and typically moves a centre by 0.1 eV, or by 0.3 for an early metal's d and 0.7 for a metal's p."}, "notes": ["Our DFT code projects the states on free atoms' orbitals, made orthogonal by Löwdin's method, and our own script averages over energy, so counts and shares are approximate.", "A shell's centre is the mean energy of the middle 80% of its filled states, over all its element's atoms, and its marks are the means around their 10% and 90% points. Its count includes its share of the bonds, so a formally empty shell has one too.", "What a shell has below the lowest energy that is counted, as in the 2s bands of N, O and F, is left out, so its count can be short.", "Energies are from the valence-band top, and states are counted down to −12 eV, or −17 for Ba 5p and Sn 5s. A shell may have gaps between its marks, so its centre is a mean and needn't be a level. Weight in a distant band can pull a mark far out, and the centre too.", "The shares of the highest filled and the lowest empty state are means over any states that are degenerate with them. Those within 0.3 eV can differ, since a flatter band nearby can outweigh that state.", "The rest of the states lies in shells that aren't named, such as most elements' outer s, or in no orbital, as between the atoms. Most metals' empty p shells aren't projected on, so their neighbours' counts and shares take in part of that weight.", "The empty d shell of Ba is projected on for the shares, and not for the counts.", "The d shell of Ba is wide enough to take in part of the neighbours' states, so its weight in the filled states can be too high.", "These states are calculated without spin–orbit coupling, which would split Ba 5p and Sn 5p.", "The remaining notes are on the crystal's structure and ground state.", "In our tests on thirteen oxides of pentavalent V, the gap in r²SCAN was from 13% narrower than the measured one to 30% wider, and more often wider."], "values": {"filled_shells": {"Ba 5p": {"electrons_per_atom": 5.9, "centre_eV": -10.1, "lower_mark_eV": -10.2, "upper_mark_eV": -9.8}, "Sn 5s": {"electrons_per_atom": 0.5, "centre_eV": -6.32, "lower_mark_eV": -6.4, "upper_mark_eV": -5.6}, "Sn 5p": {"electrons_per_atom": 0.8, "centre_eV": -3.98, "lower_mark_eV": -4.4, "upper_mark_eV": -2.2}, "V 3d": {"electrons_per_atom": 2.9, "centre_eV": -2.73, "lower_mark_eV": -4.3, "upper_mark_eV": -1.7}, "O 2p": {"electrons_per_atom": 4.9, "centre_eV": -1.76, "lower_mark_eV": -4.0, "upper_mark_eV": -0.3}}, "shares_within_0.3_eV_of_the_valence_band_top_percent": {"O 2p": 97, "V 3d": 1, "Ba 5d": 1, "the rest": 1}, "shares_within_0.3_eV_of_the_conduction_band_bottom_percent": {"V 3d": 63, "O 2p": 20, "Sn 5s": 10, "Ba 5d": 1, "the rest": 7}, "shares_of_the_highest_filled_state_percent": {"O 2p": 97, "Ba 5d": 1, "V 3d": 1, "the rest": 1}, "shares_of_the_lowest_empty_state_percent": {"V 3d": 65, "O 2p": 19, "Sn 5s": 9, "Sn 5p": 1, "the rest": 6}}, "structure": {"cell": {"a": 5.385, "c": 7.417}, "sites": [["Ba", "1a", 0, 0, 0], ["Sn", "1b", 0, 0, 0.5], ["V", "2d", "1/3", "2/3", 0.261], ["O", "2d", "1/3", "2/3", 0.0391], ["O", "6g", 0.0779, 0.3257, 0.3277]], "relaxed_in": "r²SCAN", "starting_structure": "a calculated one from the Alexandria database"}, "ground_state": {"method": "r²SCAN", "program": "our DFT code", "energy_above_hull_meV_per_atom": 9, "magnetic_order": "none"}, "notes_on_the_results": {"notes": ["The highest energy at which Ba 5p holds most of the states is −9.98 eV, and the next band begins 3.55 eV above that.", "The remaining notes are on the crystal's structure and ground state.", "The crystal lies 9 meV per atom above another structure of this formula, one from our own calculations in space group C2/m."]}, "run_times": {"this_property": ["Our DFT code, r²SCAN single point with density of states, 2 runs (12 atoms, 144 k-points, 1,152-point k-mesh for the density of states): 15 to 16 s each on 16 vCPUs (AMD EPYC).", "Of these, the runs added for the analysis of the shells (methods run: r²SCAN) used 4.3 vCPU-minutes.", "Of these, the runs added for the analysis of the band edges (methods run: r²SCAN) used 4.0 vCPU-minutes.", "A calculation may also rest on runs that weren't added for it."]}}